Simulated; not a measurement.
{"formula": "BaGaSb3", "space_group": "Cc", "property": "orbital make-up of the electronic states", "method": {"name": "r²SCAN+rVV10, with Löwdin's projections of the states", "program": "our DFT code", "known_error": "In our tests on 61 crystals, our DFT code and VASP agreed within 0.05 eV on a centre and 1 point on a share nine times in ten, but another choice of orbitals often changes a share by 10 to 60% of itself, and typically moves a centre by 0.1 eV, or by 0.3 for an early metal's d and 0.7 for a metal's p."}, "notes": ["Our DFT code projects the states on free atoms' orbitals, made orthogonal by Löwdin's method, and our own script averages over energy, so counts and shares are approximate.", "A shell's centre is the mean energy of the middle 80% of its filled states, over all its element's atoms, and its marks are the means around their 10% and 90% points. Its count includes its share of the bonds, so a formally empty shell has one too.", "Energies are from the valence-band top, and states are counted down to −17 eV. A shell may have gaps between its marks, so its centre is a mean and needn't be a level. Weight in a distant band can pull a mark far out, and the centre too.", "The shares of the highest filled and the lowest empty state are means over any states that are degenerate with them. Those within 0.3 eV can differ, since a flatter band nearby can outweigh that state.", "The rest of the states lies in shells that aren't named, such as most elements' outer s, or in no orbital, as between the atoms. Most metals' empty p shells aren't projected on, so their neighbours' counts and shares take in part of that weight.", "The empty d shell of Ba is projected on for the shares, and not for the counts.", "The d shell of Ba is wide enough to take in part of the neighbours' states, so its weight in the filled states can be too high.", "These states are calculated without spin–orbit coupling, which would split Ba 5p and Sb 5p.", "The remaining notes are on the crystal's structure and ground state.", "Without spin–orbit coupling, a narrow gap in r²SCAN+rVV10 of a compound of Sb, Te, Hg or Tl can be too wide as well as too narrow."], "values": {"filled_shells": {"Ba 5p": {"electrons_per_atom": 6.0, "centre_eV": -13.6, "lower_mark_eV": -13.7, "upper_mark_eV": -13.2}, "Ga 4s": {"electrons_per_atom": 1.2, "centre_eV": -6.58, "lower_mark_eV": -10.7, "upper_mark_eV": -3.5}, "Ga 4p": {"electrons_per_atom": 2.1, "centre_eV": null, "lower_mark_eV": null, "upper_mark_eV": -0.8}, "Sb 5s": {"electrons_per_atom": 1.7, "centre_eV": -8.68, "lower_mark_eV": -10.8, "upper_mark_eV": -3.9}, "Sb 5p": {"electrons_per_atom": 3.6, "centre_eV": -2.15, "lower_mark_eV": -6.0, "upper_mark_eV": -0.5}}, "shares_within_0.3_eV_of_the_valence_band_top_percent": {"Sb 5p": 76, "Ba 5d": 11, "Sb 5s": 5, "Ga 4p": 4, "Ga 4s": 1, "the rest": 3}, "shares_within_0.3_eV_of_the_conduction_band_bottom_percent": {"Sb 5p": 50, "Ba 5d": 16, "Ga 4s": 12, "Sb 5s": 8, "Ga 4p": 7, "the rest": 7}, "shares_of_the_highest_filled_state_percent": {"Sb 5p": 76, "Ba 5d": 13, "Sb 5s": 6, "Ga 4p": 1, "the rest": 4}, "shares_of_the_lowest_empty_state_percent": {"Sb 5p": 46, "Ga 4s": 18, "Ba 5d": 15, "Sb 5s": 9, "Ga 4p": 6, "the rest": 5}}, "structure": {"cell": {"a": 8.126, "b": 9.733, "c": 8.596, "beta": 92.48}, "sites": [["Ba", "4a", 0, 0.1475, 0], ["Ga", "4a", 0.0373, 0.4833, 0.5613], ["Sb", "4a", 0.2956, 0.3663, 0.1441], ["Sb", "4a", 0.3366, 0.0142, 0.3013], ["Sb", "4a", 0.4886, 0.2541, 0.9053]], "relaxed_in": "r²SCAN+rVV10", "starting_structure": "a calculated one from the Alexandria database"}, "ground_state": {"method": "r²SCAN+rVV10", "program": "our DFT code", "energy_above_hull_meV_per_atom": 114, "magnetic_order": "none"}, "notes_on_the_results": {"notes": ["Part of Ga 4p lies far down, among the s bands, which pull its lower mark down to −9.9 eV, and can pull its centre too, which comes out at −3.81 eV, so neither is given as a value.", "The highest energy at which Ba 5p holds most of the states is −13.52 eV, and the next band begins 2.15 eV above that."]}, "run_times": {"this_property": ["Our DFT code, r²SCAN+rVV10 single point with density of states, 2 runs (10 atoms, 100 k-points, 567-point k-mesh for the density of states): 63 to 69 s each on 16 vCPUs (AMD EPYC).", "Of these, the runs added for the analysis of the shells (methods run: r²SCAN+rVV10) used 17 vCPU-minutes.", "Of these, the runs added for the analysis of the band edges (methods run: r²SCAN+rVV10) used 18 vCPU-minutes.", "A calculation may also rest on runs that weren't added for it."]}}